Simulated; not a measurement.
{"formula": "TlFe2S3", "space_group": "P2_1/m", "property": "band gap", "method": {"name": "HSE06, without phonons or spin–orbit coupling, but for the values that name the coupling", "program": "dft", "known_error": "In our tests on 44 magnetic insulators of 3d metals, HSE06 missed the measured gap, mostly an edge of absorption, by 0.7 eV on average, and was usually too wide."}, "notes": ["Whether the gap is direct is judged in the zone of the magnetic cell, which is twice as large as the crystal's primitive cell and folds its bands.", "HSE06 can open a false gap in a magnetic chalcogenide, pnictide or intermetallic compound of V, Cr, Fe, Co or Ni that is really a metal, or make a real gap far too wide: in one of our tests three times the measured one.", "That is with the moments along c, and is only an estimate, since a magnet's band edges may be other states in the two methods.", "The remaining notes are on the crystal's structure and ground state.", "r²SCAN can choose the wrong magnetic order, or give one to a crystal that really has none."], "values": {"band_gap_eV": 2.29, "gap_type": "direct", "least_direct_gap_eV": 2.29, "band_gap_with_spin_orbit_eV": 2.26}, "structure": {"cell": {"a": 7.185, "b": 5.47, "c": 7.228, "beta": 102.86}, "sites": [["Tl", "2e", 0.1711, 0.25, 0.3473], ["Fe", "4f", 0.364, 0.5001, 0.8424], ["S", "2e", 0.1162, 0.25, 0.7911], ["S", "2e", 0.6298, 0.25, 0.8993], ["S", "2e", 0.6311, 0.25, 0.3967]], "relaxed_in": "r²SCAN", "starting_structure": "a measured one from the Crystallography Open Database"}, "ground_state": {"method": "r²SCAN", "program": "dft", "energy_above_hull_meV_per_atom": 0, "band_gap_eV": 1.19, "band_gap_with_spin_orbit_eV": 1.15, "magnetic_order": "antiferromagnetic"}, "notes_on_the_results": {"notes": ["The gap with spin–orbit coupling is HSE06's, less the 0.03 eV that the coupling takes from the gap in r²SCAN on this structure.", "The remaining notes are on the crystal's structure and ground state.", "The crystal's relaxation began in space group Cmcm with 12 atoms in the primitive cell, and didn't keep that symmetry."]}, "run_times": {"this_property": ["HSE06 single point with band energies (24 atoms, 12 k-points, bands at 8 k-points, spin-polarised): 82 s on 16 vCPUs (AMD EPYC)."]}}